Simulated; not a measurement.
{"formula": "Cs2Ba(O2)2", "space_group": "I-42d", "property": "band gap under pressure", "method": {"name": "r²SCAN, from cells of slightly less and more volume with the shape and atoms relaxed, at 0 K", "program": "dft", "known_error": "In our tests of r²SCAN on nine mostly stiff crystals without moments, the gap's dE/d ln V was on average 1.0 eV from the measured one and its dE/dP 7 meV per GPa, though a soft crystal's error per GPa can be many times that."}, "notes": ["The remaining notes are on the crystal's structure and ground state.", "The gap in r²SCAN is typically 20 to 30% too narrow, by our tests."], "values": {"gap_slope_with_pressure_meV_per_GPa": 101, "gap_slope_with_log_volume_eV": -3.03, "least_direct_gap_slope_with_log_volume_eV": -3.18, "hydrostatic_bulk_modulus_GPa": 29.9}, "structure": {"cell": {"a": 9.435, "c": 7.206}, "sites": [["Cs", "8d", 0.3533, 0.25, 0.125], ["Ba", "4a", 0, 0, 0], ["O", "16e", 0.0556, 0.2211, 0.222]], "relaxed_in": "r²SCAN", "starting_structure": "a guess, made by putting other elements into another crystal's structure, and relaxing or resizing it with learned potentials"}, "ground_state": {"method": "r²SCAN", "program": "dft", "energy_above_hull_meV_per_atom": 0, "band_gap_eV": 2.99, "magnetic_order": "none"}, "notes_on_the_results": {"notes": ["With 2% less and more volume (steps of 0.02 in ln V), and the shape and atoms relaxed, the pressure changes by +0.63 and −0.57 GPa, which is a bulk modulus of 29.9 GPa. Each 1% of volume changes a by 0.36% and c by 0.28%.", "The r²SCAN gap changes by +58 meV when squeezed and by −63 meV when stretched, so dE/d ln V is −3.03 eV and dE/dP is 101.4 meV per GPa.", "The least direct gap changes by +60 meV when squeezed and by −67 meV when stretched, so its dE/d ln V is −3.18 eV and its dE/dP is 106.6 meV per GPa."]}, "run_times": {"this_property": ["r²SCAN relaxation in a fixed cell, 7 runs (14 atoms, 5×5×5 k-mesh): from 4 s (2 steps) to 22 s (4 steps) on 16 vCPUs, summing to 87 s.", "r²SCAN single point with band energies, 3 runs (14 atoms, 32 k-points): from 25 s (bands at 17 k-points) to 28 s (bands at 18 k-points) on 4 vCPUs (Intel Xeon), summing to 79 s.", "Together these used 28 vCPU-minutes."]}}